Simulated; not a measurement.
{"formula": "SrAgSi3", "space_group": "I4mm", "property": "optical response and colour of a metal", "method": {"name": "r²SCAN", "program": "dft", "known_error": "In our tests on 21 metals, its reflectance near 633 nm missed the measured one by 4 percentage points in the median, but by 19 to 28 in copper, TiN and AuAl₂, and in an earlier test by 38 in VN."}, "notes": ["The spectrum is that of independent particles, without local fields or spin–orbit coupling. The free electrons' damping isn't calculated, but taken as 0.1 eV. The transitions between bands are smeared by 0.1 eV, and their lifetimes, which would smooth peaks and dips, are left out.", "A reflectance is a flat surface's at normal incidence, and the colour is that of its mirror reflection in daylight. They and ε are means over polarisations. The film is free-standing and has that mean ε, and the sunlight is AM1.5G. The sphere is far smaller than the wavelength, and a value for a range is a mean over photon energy.", "r²SCAN puts the filled d bands of Ag too high, so any transitions from them begin too low, in a true metal by some tenths of an eV.", "The lowest plasmon is taken as the first energy at which ε₁ rises through zero with an ε₂ under 2, or under 5 if that zero is sharp. The strongest peak of energy loss can lie far higher. Over 8 eV ε₁ often grazes zero, so the plasmon can be many eV wide, and another zero could have counted. Its energy hasn't been tested against measurement."], "values": {"unscreened_plasma_energy_of_free_electrons_eV": 5.3, "least_unscreened_plasma_energy_over_polarisations_eV": 2.51, "polarisation_of_plasmon_and_onset": "across c", "lowest_plasmon_eV": 14.0, "interband_onset_eV": null, "reflectance_percent": {"450 nm": 56, "550 nm": 54, "633 nm": 54, "650 nm": 53}, "permittivity_at_633_nm": {"ε1": 2.6, "ε2": 19}, "interband_ε2": {"0.5 eV": 45, "0.75 eV": 19, "1 eV": 17, "1.25 eV": 18, "1.5 eV": 18, "2 eV": 18, "3 eV": 17, "5 eV": 7.0}, "colour_CIELAB": {"L*": 78, "a*": 0, "b*": -2, "C*": 2}, "sunlight_absorbed_by_an_opaque_piece_percent": 42, "daylight_through_a_10_nm_film_percent": 22, "width_of_hyperbolic_range_eV": 0.0, "absorption_of_a_small_sphere_in_water_um2_per_um3": {"400 to 700 nm": 11, "700 to 1350 nm": 5.2}, "mean_interband_ε2_from_800_to_2500_nm": 21}, "structure": {"cell": {"a": 4.402, "c": 10.191}, "sites": [["Sr", "2a", 0, 0, 0], ["Ag", "2a", 0, 0, 0.3735], ["Si", "2a", 0, 0, 0.6249], ["Si", "4b", 0, 0.5, 0.2433]], "relaxed_in": "r²SCAN", "starting_structure": "a guess, made by putting other elements into a known structure and scaling its cell"}, "ground_state": {"method": "r²SCAN", "program": "dft", "energy_above_hull_meV_per_atom": 137, "magnetic_order": "none"}, "notes_on_the_results": {"notes": ["The free electrons' plasma energy is 5.30 eV (6.2 across c and 2.5 along c). The plasmon is given for light polarised across c, where the crystal conducts best. With the transitions between bands, the lowest plasmon lies at 14.00 eV, where that polarisation's ε₁ rises through zero and ε₂, with the free electrons' part, is 0.53.", "Up to 8 eV, the mean ε₂ of the transitions between bands has a local peak of 21 at 2.4 eV. For light polarised across c, the ε₂ of the transitions between bands is already over 1 at 0.3 eV, the lowest energy that is looked at, so no onset is given. A clear window, in which it stays under 1 just above the plasmon, is looked for only where the plasmon lies under 5 eV.", "At 633 nm, by axis, ε is −4.5 + 24i across c and 17 + 8.2i along c. Depending on the polarisation, it reflects 60% across c and 40% along c, a contrast of 20 points.", "The absorption of a small sphere of it in water has no strong, clear peak between 0.5 and 5 eV, but rises to 75 μm² per μm³ by 5 eV. The sphere's plasmon needs ε₁ near −3.5 and a small ε₂.", "From 0.63 eV to 3.71 eV, ε₁ is negative for one polarisation and positive for another, and that is the widest of several such stretches. But to count as hyperbolic it has to be larger in size than ε₂ in both, and no such range is 0.05 eV wide. Within that stretch it comes nearest at 0.96 eV, where ε is −29 + 23i across c and 11 + 12i along c."]}, "run_times": {"this_property": ["r²SCAN single point with independent-particle optics (5 atoms, 600 k-points, 56 bands, k·p interpolation between the k-points): 39 s on 4 vCPUs (Intel Xeon)."]}}